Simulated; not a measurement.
{"formula": "LuInO3", "space_group": "P6_3cm", "property": "dielectric response", "method": {"name": "r²SCAN perturbation theory, at 0 K", "program": "dft", "known_error": "In our tests against measurements, in r²SCAN, electronic permittivities of main-group and closed-shell compounds were typically 4% too high (65 crystals), and static ones under 20 were 4% off (85, mostly measured at room temperature)."}, "notes": ["The indices and the reflectance, at normal incidence, hold well below the gap and above the vibrations, and the polarisability is by Clausius and Mossotti's relation. A single permittivity is a mean over directions, and the single index and the reflectance follow from the mean electronic permittivity. The principal indices are listed lowest first, and the birefringence is their spread.", "Tensors have x along a and y in the plane of a and b, and a Born tensor is that of the atom at its site's listed position, with a row for each direction of the field. An element's sites are numbered in the structure's order.", "The listed frequencies are harmonic, at Γ and transverse, with each degenerate set given once. Stability away from Γ wasn't calculated.", "The static permittivity is for a cell that keeps its shape, so it leaves out any part from a piezoelectric strain.", "The remaining notes are on the crystal's structure and ground state.", "The gap of an oxide of Zn, Cd, In or tetravalent Sn in r²SCAN is often half the real one."], "caution": "The crystal's structure or ground state is in some doubt; see the notes after the results.", "structure": {"cell": {"a": 6.202, "c": 12.189}, "sites": [["Lu", "2a", 0, 0, 0], ["Lu", "4b", "1/3", "2/3", 0.0359], ["In", "6c", 0.3333, 0, 0.2699], ["O", "2a", 0, 0, 0.3065], ["O", "4b", "1/3", "2/3", 0.2372], ["O", "6c", 0.3027, 0, 0.0972], ["O", "6c", 0.367, 0, 0.4402]], "relaxed_in": "r²SCAN", "starting_structure": "a calculated one from the Alexandria database"}, "values": {"static_permittivity": 13.2, "electronic_permittivity": 4.17, "ionic_permittivity": 9.01, "refractive_index": 2.04, "principal_refractive_indices": [2.028, 2.028, 2.069], "birefringence": 0.041, "reflectance_below_the_gap": 0.117, "electronic_polarisability_Å3_per_formula_unit": 8.3, "static_permittivity_tensor": [[13.6, 0, 0], [0, 13.6, 0], [0, 0, 12.3]], "electronic_permittivity_tensor": [[4.11, 0, 0], [0, 4.11, 0], [0, 0, 4.28]], "born_charges_e": [{"site": "Lu1", "mean": 3.7, "tensor": [[3.83, 0, 0], [0, 3.83, 0], [0, 0, 3.45]]}, {"site": "Lu2", "mean": 3.71, "tensor": [[3.89, 0.06, 0], [-0.06, 3.89, 0], [0, 0, 3.36]]}, {"site": "In", "mean": 3.1, "tensor": [[2.9, 0, -0.19], [0, 2.91, 0], [-0.01, 0, 3.48]]}, {"site": "O1", "mean": -2.19, "tensor": [[-2.22, 0, 0], [0, -2.22, 0], [0, 0, -2.11]]}, {"site": "O2", "mean": -2.16, "tensor": [[-2.23, -0.01, 0], [0.01, -2.23, 0], [0, 0, -2.02]]}, {"site": "O3", "mean": -2.34, "tensor": [[-2.37, 0, -0.25], [0, -2.29, 0], [-0.16, 0, -2.37]]}, {"site": "O4", "mean": -2.3, "tensor": [[-2.16, 0, -0.21], [0, -2.28, 0], [-0.12, 0, -2.45]]}], "infrared_active_frequencies_cm-1": [95, 119, 129, 139, 154, 190, 199, 211, 238, 263, 320, 335, 368, 384, 388, 440, 442, 500, 541, 559, 566, 613, 614], "permittivity_that_each_adds": [0.09, 0.07, 0.08, 0.01, 0.01, 0.18, 0.75, 0.26, 0.02, 5.19, 0.03, 1.03, 0.08, 0.14, 0.13, 0.16, 0.01, 0.46, 0.07, 0.22, 0.0, 0.0, 0.0], "other_optical_frequencies_cm-1": [60, 81, 98, 105, 105, 125, 140, 141, 158, 160, 187, 188, 209, 217, 240, 261, 273, 282, 322, 328, 329, 363, 373, 382, 426, 438, 480, 482, 487, 504, 539, 568, 612, 615, 645], "highest_polar_longitudinal_frequency_cm-1": 645}, "ground_state": {"method": "r²SCAN", "program": "dft", "energy_above_hull_meV_per_atom": 33, "magnetic_order": "none"}, "notes_on_the_results": {"notes": ["Of the 9.01 that the ions add to the mean permittivity, 5.19 comes from the vibration at 263 cm⁻¹ (kinetic energy 87% O), 1.03 from that at 335 cm⁻¹ (68% O and 30% In) and 0.75 from that at 199 cm⁻¹ (38% Lu, 32% O and 29% In). The lowest vibration that adds 0.1 or more is at 190 cm⁻¹ (53% In and 39% Lu), and adds 0.18. The polar vibrations' mean frequency, weighted by what each adds and taken over inverse squares, is 261 cm⁻¹. That leaves out those under 119 cm⁻¹, which together add only 0.09.", "The lowest optical vibration's kinetic energy is 83% Lu, and the highest one's 91% O.", "The remaining notes are on the crystal's structure and ground state.", "Learned potentials relaxed some other structures of this formula and put them higher, and DFT didn't calculate them, so one may still be lower."]}, "run_times": {"this_property": ["r²SCAN DFPT Γ-point phonons, permittivity and Born charges with their ground state (30 atoms, 75 k-points, further k-points of its own for the field's response): 3.0 min on 16 vCPUs (AMD EPYC)."]}}